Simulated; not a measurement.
{"film": "amorphous In–Ga–Zn oxide (In:Ga:Zn = 5:1:3)", "defect": "an oxygen vacancy", "method": "Plane-wave PAW DFT in VASP 6.6.1, with the potentials In_d, Ga_d_GW, Zn, O and H, at 450 eV, in a periodic amorphous cell of about 72 metal atoms, made self-consistent at the one k-point (¼, ¼, ¼). Each run begins with a rough one in PBEsol, which in a charged cell gives a BRMIX warning, as it starts from neutral atoms. Every run is a single point at a structure that r²SCAN relaxed in our DFT code, in a cell that a learned potential had quenched. A defect's structure is a minimum from a search about one site. It needn't be the lowest there, nor its charge the stable one. The cell has one defect for about 100 O, and a uniform background cancels any charge. Its O are matched to the perfect film's by the least movement, which also names any vacant site, and a distance from the defect is from the nearest of that site and its H. The O K edge is the absorption of X-rays by one O's 1s electron, in the dipole approximation, as the mean of three polarisations. The cell is made self-consistent, without spin, with a whole 1s electron or half of one taken from that O and from the cell, in the meta-GGA r²SCAN or LAK. With that density held, the empty levels are found at four special k-points. A line's energy is its level, plus the cost in total energy of the whole hole in the same functional, plus one constant for each method, which puts crystalline ZnO's highest peak at 537.6 eV, the median of seven published spectra, which span 1.1 eV. Lines are Gaussians, 1 eV wide at half height, and there are no vibrations or excitations of a second electron. Everything is for 528 to 548 eV. The edge is where the cross-section first reaches 0.25 Mb, the mean energy is weighted by it, and a peak is a maximum that stands out by 3% of the highest. An initial-state shift is the depth of r²SCAN's 1s level with no hole, less the mean in the perfect cell. For that, the levels of the half of the atoms that lie furthest from the defect are aligned with the perfect cell's. The O is the hydroxyl's, or at a vacancy the one within 4 Å whose level the vacancy changes most, up or down. It's compared with the O at the same site of the perfect film. A film's spectrum would be the mean over all its O. In, Ga and Zn count as bonded to O within 2.65, 2.35 and 2.5 Å, and to H within 2.45, 2.2 and 2.25, and H to O within 1.3.", "film's_making": "The film is modelled by 6 cubic, periodic and stoichiometric cells of 168 atoms, with no surface and no hydrogen of their own. A learned potential cooled each from a melt, at 10 K/ps from 1,900 to 700 K, at no pressure. 2 more of this film's cells were dropped for beginning to crystallise. r²SCAN relaxed the cells to zero pressure, though a cube keeps a shear stress of about 1 GPa, and aged them: it put a vacancy (neutral, and +2) or a proton at each O, or a hydride beside each metal atom, relaxed, undid that and relaxed again, and kept any form that was over 0.04 eV lower with no O–O or metal–metal bond. A wider search can still find lower ones. A sputtered or ALD film isn't made so, and its structure may differ.", "known_errors": "At three sites in r²SCAN with a whole hole, a 3×3×3 mesh in place of the four k-points changed the cross-section by 1% on average, and moved the edge and peaks by at most 0.1 eV, though a faint peak can come or go. No larger cell was tried, and no second code has repeated a spectrum.", "lab_check": "Six measured peaks of crystalline β-Ga₂O₃, In₂O₃ and Mg(OH)₂ were compared with our nearest ones. On the scale that we had fixed beforehand, from the highest peaks of ZnO and MgO, r²SCAN's with a whole hole were 1.0 eV off on average, or 30% of the peaks' spacing, which misses our bar of 15%. That matched different peaks of MgO, so after seeing the spectra we set the scale here on ZnO alone. On it the miss is 0.5 eV (15%) with a whole hole in either functional, which is no fresh test. Half a hole does as well on the oxides, but gives no separate first peak in the hydroxide. The heights weren't checked, and we found no measured spectrum of a film like these or of a defect.", "series": "O K edges: oxygen vacancies in amorphous In–Ga–Zn oxide (In:Ga:Zn = 5:1:3)", "cell": {"name": "cell 2, site 135", "atoms_with_no_defect": "In40 Ga8 Zn24 O96", "side_Å": 12.97, "film's_density_g/cm³": 6.31}, "charge": "0", "metals_about_the_vacant_site_in_the_perfect_film": "In4", "atoms_within_4_Å_of_the_defect_or_described_below,_by_their_numbers_in_this_cell,_xyz_in_Å": "the vacant site: 0.00 0.00 0.00; In 31: -0.44 -0.68 -1.49; O 126: 1.46 0.24 -0.91; In 15: -0.46 1.80 0.25; In 1: -1.21 -0.87 1.42; In 27: 2.29 0.54 1.05; O 135: -0.26 -2.59 0.37; O 79: 0.86 -0.30 2.55; O 134: -1.31 1.23 2.15; O 156: 1.29 2.39 1.32; O 112: -0.62 0.72 -3.08; Zn 68: 1.05 1.77 -2.49; O 75: 0.83 -2.07 -2.46; O 86: -2.19 2.38 -0.83; O 123: -2.25 -1.78 -1.84; O 111: 0.46 3.19 -1.14; Zn 66: 1.49 -3.01 -0.88; O 82: -3.46 -1.31 0.83; In 32: 2.88 -0.78 -2.41; Zn 50: -0.09 0.98 3.79; O 107: 3.30 -1.25 1.70", "about_this_form": ["In r²SCAN this form's highest filled level lies over the conduction edge or within 0.3 eV of it, so in a larger cell the band may take its electrons."], "O": "atom 79", "is": "the most changed O within 4 Å", "neighbours_(and_how_many_O_each_metal_has)": "Ga at 1.89 Å (4 O), Zn at 2.02 Å (4 O), In at 2.24 Å (6 O), In at 2.42 Å (5 O)", "from_the_defect_Å": 2.7, "in_the_perfect_film": "Ga at 1.83 Å (4 O), Zn at 1.92 Å (4 O), In at 2.12 Å (5 O)", "moved_from_there_Å": 0.44, "initial-state_shift_in_r²SCAN_eV": 0.01, "of_which_the_change_from_the_perfect_film_eV": 0.65, "absorption_in_the_perfect_film": {"cross-section_in_Mb_at_every_0.5_eV_from_528_eV": {"r²SCAN, whole hole": "0.00 0.00 0.00 0.00 0.01 0.02 0.05 0.13 0.25 0.40 0.49 0.51 0.55 0.66 0.86 1.02 1.10 0.99 0.86 0.86 0.91 0.96 0.86 0.68 0.53 0.43 0.39 0.37 0.36 0.37 0.37 0.33 0.32 0.34 0.36 0.38 0.38 0.35 0.33 0.34 0.38", "r²SCAN, half a hole": "0.00 0.00 0.00 0.01 0.02 0.05 0.10 0.18 0.29 0.37 0.40 0.42 0.47 0.59 0.75 0.92 1.07 1.10 1.02 0.98 1.06 1.18 1.18 1.00 0.75 0.61 0.55 0.50 0.47 0.48 0.45 0.40 0.40 0.42 0.44 0.45 0.42 0.39 0.39 0.43 0.44", "LAK, whole hole": "0.00 0.00 0.00 0.00 0.01 0.02 0.06 0.14 0.27 0.41 0.49 0.51 0.54 0.66 0.85 1.02 1.09 0.96 0.82 0.83 0.88 0.91 0.79 0.63 0.51 0.42 0.38 0.37 0.36 0.36 0.36 0.33 0.32 0.34 0.36 0.37 0.37 0.34 0.32 0.33 0.37"}, "peaks_in_eV_(and_Mb)": {"r²SCAN, whole hole": "535.9 (1.10), 538.5 (0.96), 545.7 (0.38)", "r²SCAN, half a hole": "536.3 (1.11), 538.7 (1.21), 545.2 (0.45)", "LAK, whole hole": "535.9 (1.09), 538.4 (0.91), 545.6 (0.37)"}, "edge_eV": {"r²SCAN, whole hole": 531.99, "r²SCAN, half a hole": 531.82, "LAK, whole hole": 531.92}, "mean_energy_eV": {"r²SCAN, whole hole": 538.71, "r²SCAN, half a hole": 539.07, "LAK, whole hole": 538.66}}, "absorption_with_the_defect": {"cross-section_in_Mb_at_every_0.5_eV_from_528_eV": {"r²SCAN, whole hole": "0.00 0.00 0.00 0.00 0.01 0.03 0.06 0.12 0.25 0.48 0.74 0.92 0.96 0.88 0.82 0.80 0.84 0.93 0.93 0.84 0.77 0.67 0.61 0.61 0.59 0.50 0.41 0.37 0.36 0.34 0.34 0.32 0.29 0.29 0.31 0.31 0.32 0.33 0.32 0.35 0.39", "r²SCAN, half a hole": "0.00 0.00 0.00 0.01 0.03 0.06 0.10 0.19 0.33 0.49 0.66 0.81 0.93 0.98 0.90 0.81 0.90 1.07 1.04 1.02 1.00 0.92 0.89 0.86 0.73 0.61 0.53 0.49 0.46 0.44 0.43 0.36 0.35 0.36 0.36 0.36 0.37 0.36 0.38 0.42 0.45", "LAK, whole hole": "0.00 0.00 0.00 0.00 0.01 0.03 0.06 0.12 0.26 0.53 0.79 0.92 0.92 0.83 0.78 0.77 0.83 0.93 0.92 0.79 0.71 0.62 0.56 0.57 0.55 0.48 0.40 0.37 0.36 0.33 0.32 0.31 0.29 0.30 0.31 0.31 0.32 0.32 0.31 0.34 0.38"}, "peaks_in_eV_(and_Mb)": {"r²SCAN, whole hole": "533.8 (0.97), 536.7 (0.95)", "r²SCAN, half a hole": "534.4 (0.98), 536.6 (1.08)", "LAK, whole hole": "533.7 (0.94), 536.7 (0.95)"}, "edge_eV": {"r²SCAN, whole hole": 532.0, "r²SCAN, half a hole": 531.73, "LAK, whole hole": 531.97}, "mean_energy_eV": {"r²SCAN, whole hole": 538.32, "r²SCAN, half a hole": 538.53, "LAK, whole hole": 538.27}}, "change_from_the_perfect_film_eV": {"edge": {"r²SCAN, whole hole": 0.01, "r²SCAN, half a hole": -0.09, "LAK, whole hole": 0.05}, "mean energy": {"r²SCAN, whole hole": -0.39, "r²SCAN, half a hole": -0.54, "LAK, whole hole": -0.39}}, "run_times": ["r²SCAN ground state, with core levels and field gradients, in VASP, 2 runs (167 to 168 atoms): 593 to 819 s each on 16 vCPUs (Intel Xeon).", "r²SCAN single point with a core hole, and its absorption at that density, in VASP, 2 runs (167 to 168 atoms): 1,842 to 2,377 s each on 16 vCPUs (Intel Xeon).", "r²SCAN single point with half a core hole, and its absorption at that density, in VASP, 2 runs (167 to 168 atoms): 1,837 to 2,699 s each on 16 vCPUs (Intel Xeon).", "LAK single point with a core hole, and its absorption at that density, in VASP, 2 runs (167 to 168 atoms): 1,979 to 2,227 s each on 16 vCPUs (AMD EPYC, Intel Xeon).", "LAK ground state, with core levels and field gradients, in VASP, 2 runs (167 to 168 atoms): 764 to 1,091 s each on 16 vCPUs (AMD EPYC)."]}